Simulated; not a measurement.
{"formula": "La2MgZn4Si3", "space_group": "P-4m2", "property": "optical response and colour of a metal", "method": {"name": "r²SCAN", "program": "dft", "known_error": "In our tests on 21 metals, its reflectance near 633 nm missed the measured one by 4 percentage points in the median, but by 19 to 28 in copper, TiN and AuAl₂, and in an earlier test by 38 in VN."}, "notes": ["The spectrum is that of independent particles, without local fields or spin–orbit coupling. The free electrons' damping isn't calculated, but taken as 0.1 eV. The transitions between bands are smeared by 0.1 eV, and their lifetimes, which would smooth peaks and dips, are left out.", "A reflectance is a flat surface's at normal incidence, and the colour is that of its mirror reflection in daylight. They and ε are means over polarisations. The film is free-standing and has that mean ε, and the sunlight is AM1.5G. The sphere is far smaller than the wavelength, and a value for a range is a mean over photon energy. The dip is the lowest clear local minimum from 390 to 750 nm, and its place is only rough.", "r²SCAN misplaces the f levels of La, so the transitions from or to them are unreliable.", "The lowest plasmon is taken as the first energy at which ε₁ rises through zero with an ε₂ under 2, or under 5 if that zero is sharp. The strongest peak of energy loss can lie far higher. Over 8 eV ε₁ often grazes zero, so the plasmon can be many eV wide, and another zero could have counted. Its energy hasn't been tested against measurement."], "structure": {"cell": {"a": 4.247, "c": 10.648}, "sites": [["La", "2g", 0, 0.5, 0.2601], ["Mg", "1a", 0, 0, 0], ["Zn", "1c", 0.5, 0.5, 0.5], ["Zn", "1d", 0, 0, 0.5], ["Zn", "2g", 0, 0.5, 0.8589], ["Si", "1b", 0.5, 0.5, 0], ["Si", "2g", 0, 0.5, 0.6308]], "relaxed_in": "r²SCAN", "starting_structure": "a calculated one from the Alexandria database"}, "values": {"unscreened_plasma_energy_of_free_electrons_eV": 2.66, "least_unscreened_plasma_energy_over_polarisations_eV": 2.28, "polarisation_of_plasmon_and_onset": "across c", "lowest_plasmon_eV": 14.0, "interband_onset_eV": null, "reflectance_percent": {"450 nm": 54, "550 nm": 53, "633 nm": 50, "650 nm": 50}, "permittivity_at_633_nm": {"ε1": 6.2, "ε2": 21}, "dip_in_reflectance": {"wavelength_nm": 650, "reflectance_percent": 50}, "interband_ε2": {"0.5 eV": 63, "0.75 eV": 39, "1 eV": 38, "1.25 eV": 30, "1.5 eV": 23, "2 eV": 21, "3 eV": 21, "5 eV": 7.4}, "colour_CIELAB": {"L*": 78, "a*": -1, "b*": -2, "C*": 2}, "sunlight_absorbed_by_an_opaque_piece_percent": 44, "daylight_through_a_10_nm_film_percent": 20, "width_of_hyperbolic_range_eV": 0.0, "absorption_of_a_small_sphere_in_water_um2_per_um3": {"400 to 700 nm": 11, "700 to 1350 nm": 5.0}, "mean_interband_ε2_from_800_to_2500_nm": 36}, "ground_state": {"method": "r²SCAN", "program": "dft", "energy_above_hull_meV_per_atom": 66, "magnetic_order": "none"}, "notes_on_the_results": {"notes": ["The free electrons' plasma energy is 2.66 eV (2.8 across c and 2.3 along c). The plasmon is given for light polarised across c, where the crystal conducts best. That polarisation's ε₁ first rises through zero at 0.81 eV, but with an ε₂ of 39 that is too damped to count as a plasmon. The lowest zero that is sharp, or has little loss, is the plasmon at 14.00 eV.", "For light polarised across c, the ε₂ of the transitions between bands is already over 1 at 0.3 eV, the lowest energy that is looked at, so no onset is given. A clear window, in which it stays under 1 just above the plasmon, is looked for only where the plasmon lies under 5 eV.", "At 633 nm, depending on the polarisation, it reflects 48% across c and 55% along c, a contrast of 6 points by the unrounded values.", "The absorption of a small sphere of it in water has no strong, clear peak between 0.5 and 5 eV, but rises to 71 μm² per μm³ by 5 eV. The sphere's plasmon needs ε₁ near −3.5 and a small ε₂.", "From 0.3 eV, the lowest energy that is looked at, to 0.81 eV, ε₁ is negative for one polarisation and positive for another, and that is the widest of several such stretches. But to count as hyperbolic it has to be larger in size than ε₂ in both, and no such range is 0.05 eV wide. Within that stretch it comes nearest at 0.44 eV, where ε is −17 + 87i across c and 21 + 63i along c."]}, "run_times": {"this_property": ["r²SCAN single point with independent-particle optics (10 atoms, 294 k-points, 147-point k-mesh for the optics, 127 bands, k·p interpolation between the k-points): 80 s on 4 vCPUs (AMD EPYC)."]}}